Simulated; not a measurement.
{"formula": "BaMg5As4", "space_group": "P-3m1", "property": "refractive index and optical absorption", "method": {"name": "r²SCAN by independent particles, moved to HSE06's gap, without excitons, local fields, phonons or spin–orbit coupling", "program": "dft", "known_error": "In our tests on 54 crystals with direct gaps over 1.2 eV, it missed the refractive index measured below the gap by 3% on average, while Abbe numbers were about a quarter too high, and absorption near the edge was often only half the measured."}, "notes": ["The onsets share the error of HSE06's gap. In our tests on 150 semiconductors to which it gave 1 to 4 eV, HSE06 missed the measured gap by 0.3 eV on average, and was up to about 1 eV too narrow in ionic ones.", "The remaining notes are on the crystal's structure and ground state.", "The gap in r²SCAN is typically 20 to 30% too narrow, by our tests."], "caution": "Some of these results are doubtful; see the notes after them.", "values": {"refractive_index_at_long_wavelengths": 2.93, "electronic_permittivity": 8.61, "refractive_index_at_589_nm": 3.58, "refractive_index_at_589_nm_by_polarisation": {"across c": 3.45, "along c": 3.83}, "birefringence_at_long_wavelengths": 0.122, "birefringence_at_589_nm": 0.381, "abbe_number": null, "onset_of_direct_absorption_at_1_per_μm_eV": 1.94, "onset_above_band_gap_eV": 0.56, "onset_of_direct_absorption_at_10_per_μm_eV": 2.26, "direct_absorption_at_589_nm_per_μm": 2.9, "efficiency_of_an_ideal_solar_cell_0.5_μm_thick_by_direct_absorption_percent": 17.3}, "structure": {"cell": {"a": 4.373, "c": 14.499}, "sites": [["Ba", "1a", 0, 0, 0], ["Mg", "1b", 0, 0, 0.5], ["Mg", "2d", "1/3", "2/3", 0.2051], ["Mg", "2d", "1/3", "2/3", 0.6627], ["As", "2d", "1/3", "2/3", 0.3931], ["As", "2d", "1/3", "2/3", 0.8507]], "relaxed_in": "r²SCAN", "starting_structure": "a calculated one, made by putting other elements into a structure from the Materials Project or the Crystallography Open Database and relaxing it with the learned potential PET-OMat"}, "ground_state": {"method": "r²SCAN", "program": "dft", "energy_above_hull_meV_per_atom": 27, "magnetic_order": "none"}, "notes_on_the_results": {"notes": ["Every transition is moved up by 0.11 eV, which makes the least direct gap 1.75 eV, as in HSE06. The band gap in HSE06 is 1.38 eV, and without phonons nothing is absorbed between the two.", "The transition across r²SCAN's least direct gap, at Γ, is allowed: its Kane energy 2|p|²/m is 4.22 eV, as a mean over polarisations (0.00 across c and 13 along c).", "Some polarisation reaches 1 per μm at 1.78 eV, and at 2.01 eV all of them do, a spread of 0.24 eV. By axis, it is first reached at 2.01 eV across c and 1.78 eV along c.", "Up to 9 eV, the mean ε₂, smoothed, has a peak of 16 at 4.4 eV.", "Light of 589 nm lies above the direct gap, so the index there is the real part of a complex one, which we haven't tested and which can change fast with the wavelength. The mean index rises by 0.2260 from 656 to 486 nm, for an Abbe number of 11.4, which doesn't count, since the crystal absorbs at or near those wavelengths.", "Sunlight (AM1.5G) offers 33.6 mA/cm² above the band gap of 1.38 eV, of which a film 500 nm thick on a mirror, with no reflection at its front, absorbs 17.6 by direct transitions. With only the radiative loss of a perfect absorber with that gap, a film's efficiency would be 17.3%. With so indirect a gap a real film also absorbs with a phonon's help, as silicon does, and could be far more efficient."]}, "run_times": {"this_property": ["HSE06 single point with band energies (10 atoms, 72 k-points, bands at 1 k-point): 22 s on 16 vCPUs (AMD EPYC).", "r²SCAN single point with independent-particle optics, 2 runs (10 atoms, 98 k-points): 11 s (1 k-point for the optics, 23 empty bands) and 5.9 min (50 empty bands) on 4 vCPUs (AMD EPYC).", "Together these used 30 vCPU-minutes."]}}